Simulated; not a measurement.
{"formula": "Ba2CeTiO6", "space_group": "C2/m", "property": "Bader charges", "method": {"name": "r²SCAN, with Bader's analysis of the density", "program": "our DFT code", "known_error": "In our tests on over 100 crystals, our DFT code's and VASP's mean charges of an element differed by 0.01 e in the median, and by about 0.3 e at most, in perchlorates, where our DFT code's match a calculation with all the electrons."}, "notes": ["A Bader charge is not an oxidation state: in a salt it's usually smaller, and in an alloy it also counts how the atoms share the space.", "Our own script averages the atoms' charges, and gives any maximum of the density on a bond between two like atoms of a non-metal or metalloid to those atoms.", "The remaining notes are on the crystal's structure and ground state.", "The gap in r²SCAN is typically 20 to 30% too narrow, by our tests."], "values": {"mean_charges_e": {"Ba": 1.58, "Ce": 2.29, "Ti": 2.35, "O": -1.3}, "mean_basin_volumes_Å3": {"Ba": 22.7, "Ce": 14.8, "Ti": 6.9, "O": 13.6}}, "structure": {"cell": {"a": 10.303, "b": 5.947, "c": 5.957, "beta": 125.3}, "sites": [["Ba", "4i", 0.2498, 0, 0.7496], ["Ce", "2a", 0, 0, 0], ["Ti", "2d", 0, 0.5, 0.5], ["O", "4i", 0.2652, 0, 0.2438], ["O", "8j", 0.0108, 0.2649, 0.2762]], "relaxed_in": "r²SCAN", "starting_structure": "a calculated one, made by putting other elements into a structure from the Materials Project or the Crystallography Open Database and relaxing it with the learned potential PET-OMat"}, "ground_state": {"method": "r²SCAN", "program": "our DFT code", "energy_above_hull_meV_per_atom": 12, "magnetic_order": "none"}, "run_times": {"this_property": ["Our DFT code, r²SCAN single point with Bader charges (10 atoms, 280 k-points): 38 s on 4 vCPUs (AMD EPYC)."]}}